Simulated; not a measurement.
{"formula": "Co3PtN", "space_group": "Pm-3m", "property": "magnetocrystalline anisotropy and orbital moments", "method": {"name": "r²SCAN with spin–orbit coupling, by second variation with a local stand-in for r²SCAN's exchange–correlation kernel in the spins' response", "program": "dft", "known_error": "We haven't tested its orbital moments against measurements."}, "notes": ["Orbital moments are means over a site's atoms, within atomic spheres, in second variation, and positive where parallel to the atom's spin.", "The finest k-mesh has 686 points, with 43 empty bands and a smearing of 0.1 eV.", "The remaining notes are on the crystal's structure and ground state.", "r²SCAN can give a metal moments that are too large, or that the real one lacks, and can choose the wrong order."], "values": {"anisotropy_constant_MJ_per_m3": null, "spin_magnetisation_T": 1.2, "orbital_moments_μB": {"spins along a": {"Co": 0.029, "Pt": 0.1, "N": 0.003}}}, "structure": {"cell": {"a": 3.791}, "sites": [["Co", "3c", 0, 0.5, 0.5], ["Pt", "1a", 0, 0, 0], ["N", "1b", 0.5, 0.5, 0.5]], "relaxed_in": "r²SCAN", "starting_structure": "a calculated one from the Open Quantum Materials Database"}, "ground_state": {"method": "r²SCAN", "program": "dft", "energy_above_hull_meV_per_atom": 58, "magnetic_order": "ferromagnetic"}, "notes_on_the_results": {"notes": ["Spin–orbit coupling is added to the collinear state by second variation. In r²SCAN the spin moments within atomic spheres are Co 1.71, Pt 0.30, N 0.14 μB.", "The crystal and its order are cubic, so to second order in the coupling no direction is favoured. The fourth-order constant that is left isn't calculated. In a metal it is usually some hundredths of a MJ/m³, but can be much more where an atom has a large orbital moment."]}, "run_times": {"this_property": ["r²SCAN single point with force-theorem magnetic anisotropy (5 atoms, 686 k-points, spin-polarised): 23 s on 4 vCPUs (AMD EPYC)."]}}